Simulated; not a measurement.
{"formula": "GdScZn4", "space_group": "P6/mmm", "property": "Mössbauer parameters", "of": {"nucleus": "155Gd"}, "method": {"name": "r²SCAN", "program": "dft", "known_error": "In our tests its isomer shifts missed 17 measured ones by 0.02 mm/s on average, of a range of 0.7."}, "notes": ["The parameters are for atoms at rest. Velocities are for the γ ray of 86.5 keV. The coupling is eQVzz, for the ground level's tabulated quadrupole moment Q of +1270 mb (Stone, IAEA, INDC(NDS)-0833, 2021).", "The isomer shift is against a source in SmPd₃, from the density at the nucleus by a straight line that is fitted to the measured shifts of 17 sites. Thirteen of those sites are in closely related silicides, and none is in an oxide. In our tests on three metals, Vzz was 0.4 to 1.6 times the measured one.", "Spin–orbit coupling is left out, which can move the gradients at and beside Gd. In our tests it moved some heavy elements' by next to nothing, and Bi's in Bi₂Se₃ by over half.", "The gradients are those of the magnetic state, whose order, uneven filling of the orbitals or slight distortion can give a site a gradient or an asymmetry that the structure's symmetry forbids.", "The remaining notes are on the crystal's structure and ground state.", "r²SCAN can choose the wrong magnetic order in a metal."], "values": {"sites": {"Gd": {"isomer_shift_mm_per_s": 0.44, "quadrupole_coupling_mm_per_s": -5.19, "Vzz_1e21_V_per_m2": -11.8, "asymmetry": 0, "Vzz_axis": "along c (towards a neighbouring Sc)"}}}, "structure": {"cell": {"a": 4.355, "c": 6.874}, "sites": [["Gd", "1a", 0, 0, 0], ["Sc", "1b", 0, 0, 0.5], ["Zn", "4h", "1/3", "2/3", 0.2882]], "relaxed_in": "r²SCAN", "starting_structure": "a guess, made by putting other elements into another crystal's structure, and relaxing or resizing it with learned potentials"}, "ground_state": {"method": "r²SCAN", "program": "dft", "energy_above_hull_meV_per_atom": 0, "magnetic_order": "ferromagnetic"}, "notes_on_the_results": {"notes": ["No hyperfine field is given, since in our tests at Eu and Gd its contact part was 3 to 8 times the whole measured field."]}, "run_times": {"this_property": ["r²SCAN single point with electric field gradients, 2 runs (6 atoms, spin-polarised): 37 s (2,250 k-points) and 41 s (4,332 k-points) on 16 vCPUs (Intel Xeon)."]}}